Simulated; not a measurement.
{"material": "Ni(001) on TiO₂(001) (anatase structure)", "family": "metal films on oxides and halides", "design": {"metal": "Ni(001)", "substrate": "anatase(001)"}, "interface": "Ni(001) on TiO₂(001) (anatase structure)", "metal_structure": "fcc", "model": "A clean film on a clean face, at 0 K. It is strained to a common cell with at least six of its atoms to a layer, and never to a smaller one or a multiple of that, even where the two lattices match, so it usually meets the face at many different sites. The work of adhesion is the work to part them, or twice the metal's surface energy if that is less. The contact angle follows from it by the Young–Dupré equation.", "method": "r²SCAN+rVV10 with PAW at 450 eV, in the DFT code. The learned potential PET-MAD searched for the face's reconstruction and the film's placing, and DFT relaxed the lowest that it found, with the ceramic's lower half held and the film's outer layers rigid. There is no dipole correction. Each material's crystal and surface energy, and an insulator's band edges, were calculated once beforehand, and aren't among this design's timed runs.", "check_against_measurements": {"summary": "The work of adhesion was compared with published wetting, mostly read at second hand (Harding 1970, Ogino 1973, Li 1992, Gladkikh 2015, and others). Nearly all is of liquid drops, whose works were divided by 0.78, the median ratio of the liquids' measured tensions to the calculated surface energies. On 46 pairs, changes were 0.73 J/m² off, against 0.84 for predicting none, but changes of substrate alone were no better than predicting none, and Fe, Co and Ni on silica came out about 1 J/m² too low. So the least change is supported only for a change of metal. A single contact angle, fitted to all pairs, does better, at 0.60. Pairs that reacted in the laboratory were left out, though some are allowed here, such as Ti on MgO. The angle was not scored, and the height and the barrier are unchecked. Three pairs that were found later, on Y₂O₃ and BaTiO₃, were missed by 0.4 to 0.6 J/m², and leave those figures nearly as they are. Only 16 of the listed crystals were compared, so the rest are unchecked, as are films of Sb, Bi and compounds.", "properties": {"work of adhesion": {"bar": "missed, with an error in a change of 0.73 J/m² where at most 0.45 was allowed, and 73% of signs right where 80% were needed", "least_change_taken_as_resolved": "0.8 J/m²"}}, "failed": {"a work of adhesion's change between two substrates": "an error in a change of 0.68 J/m², against a bar of 0.45 and 0.60 for predicting no change"}}, "known_limit": "The work to part is the strained film's, while the metal's surface energy is the unstrained one. The contact angle, the cap on the work of adhesion and any interface energy therefore mix the two, and may be biased where the strain changes the film's area by over 5%, as it does in this cell. The size of that bias wasn't calculated.", "warnings": ["A barrier below about 1 eV may be no barrier at all, since r²SCAN's Fermi level stops near its own conduction edge, which lies up to 0.8 eV below HSE06's.", "The pair was screened for reactions by a potential with no spin, which can miss this metal's.", "There is no Hubbard U, and no spin unless the metal is a magnet, so electrons that pass to the oxide's cations are poorly described."], "work_of_adhesion_J_per_m2": 1.86, "work_to_part_J_per_m2": 1.86, "work_to_part_before_sides_relax_J_per_m2": 2.24, "work_to_part_by_PET_MAD_J_per_m2": 1.51, "contact_angle_degrees": 111, "metal_surface_energy_J_per_m2": 2.91, "ceramic_surface_energy_mean_of_both_faces_J_per_m2": 1.35, "first_layer_above_highest_ceramic_atom_angstrom": 1.59, "first_layer_to_nearest_ceramic_atom": {"Ni–O": {"least_angstrom": 1.88, "mean_angstrom": 2.26}, "Ni–Ti": {"least_angstrom": 2.42, "mean_angstrom": 2.72}}, "in_the_top_angstrom_of_a_cell_of_the_bare_face": "2 O and 1 Ti", "area_angstrom2": 57.0, "film_principal_strains": [0.0269, 0.0269], "angle_as_laid_between_film_shortest_in_plane_bond_and_face_shortest_repeat_degrees": 0.0, "k_mesh": [4, 4, 1], "electron_barrier_with_HSE06_edges_eV": 0.4, "ceramic_HSE06_gap_on_its_mesh_eV": 3.67, "barrier_range_over_the_middle_atoms_eV": 0.35, "barrier_definition": "The bulk's HSE06 conduction edge, lined up on the electrostatic potential at the slab's middle atoms, less the slab's r²SCAN+rVV10 Fermi level. The range is the span of those atoms' line-ups. That span is between single sites of a thin, relaxed slab, and isn't the mean's error. In 173 test designs the innermost atoms alone moved the mean by at most about 0.25 eV.", "bulk_HSE06_and_r2SCAN_edges_seconds_on_16_CPUs": 140, "structure_relaxed_by_PET_MAD": {"cell_angstrom": [[7.551, 0.0, 0.0], [0.0, 7.551, 0.0], [0.0, 0.0, 25.964]], "elements": ["O", "O", "O", "O", "Ti", "Ti", "Ti", "Ti", "O", "O", "O", "O", "O", "O", "O", "O", "Ti", "Ti", "Ti", "Ti", "O", "O", "O", "O", "O", "O", "O", "O", "Ti", "Ti", "Ti", "Ti", "O", "O", "O", "O", "O", "O", "O", "O", "Ti", "Ti", "Ti", "Ti", "O", "O", "O", "O", "Ni", "Ni", "Ni", "Ni", "Ni", "Ni", "Ni", "Ni", "Ni", "Ni", "Ni", "Ni", "Ni", "Ni", "Ni", "Ni", "Ni", "Ni", "Ni", "Ni", "Ni", "Ni", "Ni", "Ni", "Ni", "Ni", "Ni", "Ni", "Ni", "Ni", "Ni", "Ni", "Ni", "Ni", "Ni", "Ni"], "positions_angstrom": [[0.001, 1.686, 5.5], [0.001, 5.462, 5.5], [3.776, 1.686, 5.5], [3.776, 5.462, 5.5], [0.001, 0.037, 6.056], [0.001, 3.813, 6.056], [3.776, 0.037, 6.056], [3.776, 3.813, 6.056], [1.888, 7.357, 6.418], [1.888, 3.582, 6.418], [5.664, 7.357, 6.418], [5.664, 3.582, 6.418], [0.0, 0.092, 7.98], [0.0, 3.867, 7.98], [3.776, 0.092, 7.98], [3.776, 3.867, 7.98], [1.889, 7.518, 8.373], [1.889, 3.743, 8.373], [5.665, 7.518, 8.373], [5.665, 3.743, 8.373], [1.888, 1.888, 8.784], [1.888, 5.664, 8.784], [5.664, 1.888, 8.784], [5.664, 5.664, 8.784], [1.886, 0.003, 10.373], [1.88, 3.758, 10.374], [5.675, 0.003, 10.373], [5.68, 3.758, 10.374], [1.884, 1.878, 10.786], [1.889, 5.653, 10.727], [5.678, 1.878, 10.787], [5.677, 5.653, 10.727], [0.005, 1.885, 11.259], [0.006, 5.667, 11.15], [3.781, 1.885, 11.224], [3.781, 5.658, 11.104], [1.866, 1.856, 12.806], [1.882, 5.633, 12.688], [5.698, 1.855, 12.808], [5.681, 5.635, 12.689], [0.005, 1.858, 13.292], [0.004, 5.638, 13.117], [3.779, 1.858, 13.218], [3.779, 5.634, 13.058], [0.008, 7.412, 13.884], [0.007, 3.866, 13.883], [3.781, 7.481, 13.569], [3.785, 3.791, 13.565], [11.333, 11.852, 15.341], [11.332, 9.408, 15.631], [11.336, 14.516, 15.341], [8.798, 11.869, 15.328], [8.823, 9.409, 15.545], [8.798, 14.502, 15.327], [13.872, 11.87, 15.329], [13.843, 9.409, 15.546], [13.874, 14.5, 15.329], [12.606, 13.186, 16.967], [12.604, 10.724, 17.101], [12.604, 8.095, 17.103], [10.06, 13.186, 16.967], [10.059, 10.724, 17.102], [10.06, 8.095, 17.102], [7.558, 13.184, 17.039], [7.556, 10.687, 17.108], [7.556, 8.131, 17.107], [11.332, 11.926, 18.73], [11.332, 9.409, 18.73], [11.332, 14.443, 18.73], [8.815, 11.926, 18.73], [8.815, 9.409, 18.73], [8.815, 14.443, 18.73], [13.849, 11.926, 18.73], [13.849, 9.409, 18.73], [13.849, 14.443, 18.73], [12.59, 13.185, 20.464], [12.59, 10.668, 20.464], [12.59, 8.15, 20.464], [10.073, 13.185, 20.464], [10.073, 10.668, 20.464], [10.073, 8.15, 20.464], [7.556, 13.185, 20.464], [7.556, 10.668, 20.464], [7.556, 8.15, 20.464]]}, "structure_relaxed_by_DFT": {"cell_angstrom": [[7.551, 0.0, 0.0], [0.0, 7.551, 0.0], [0.0, 0.0, 25.964]], "elements": ["O", "O", "O", "O", "Ti", "Ti", "Ti", "Ti", "O", "O", "O", "O", "O", "O", "O", "O", "Ti", "Ti", "Ti", "Ti", "O", "O", "O", "O", "O", "O", "O", "O", "Ti", "Ti", "Ti", "Ti", "O", "O", "O", "O", "O", "O", "O", "O", "Ti", "Ti", "Ti", "Ti", "O", "O", "O", "O", "Ni", "Ni", "Ni", "Ni", "Ni", "Ni", "Ni", "Ni", "Ni", "Ni", "Ni", "Ni", "Ni", "Ni", "Ni", "Ni", "Ni", "Ni", "Ni", "Ni", "Ni", "Ni", "Ni", "Ni", "Ni", "Ni", "Ni", "Ni", "Ni", "Ni", "Ni", "Ni", "Ni", "Ni", "Ni", "Ni"], "positions_angstrom": [[0.001, 1.686, 5.5], [0.001, 5.462, 5.5], [3.776, 1.686, 5.5], [3.776, 5.462, 5.5], [0.001, 0.037, 6.056], [0.001, 3.813, 6.056], [3.776, 0.037, 6.056], [3.776, 3.813, 6.056], [1.888, 7.357, 6.418], [1.888, 3.582, 6.418], [5.664, 7.357, 6.418], [5.664, 3.582, 6.418], [0.0, 0.092, 7.98], [0.0, 3.867, 7.98], [3.776, 0.092, 7.98], [3.776, 3.867, 7.98], [1.889, 7.518, 8.373], [1.889, 3.743, 8.373], [5.665, 7.518, 8.373], [5.665, 3.743, 8.373], [1.888, 1.888, 8.784], [1.888, 5.664, 8.784], [5.664, 1.888, 8.784], [5.664, 5.664, 8.784], [1.874, 0.0, 10.364], [1.874, 3.76, 10.365], [5.676, 0.0, 10.364], [5.676, 3.76, 10.365], [1.881, 1.883, 10.806], [1.878, 5.659, 10.734], [5.668, 1.883, 10.806], [5.67, 5.659, 10.734], [0.0, 1.883, 11.258], [-0.001, 5.658, 11.151], [3.775, 1.881, 11.225], [3.775, 5.657, 11.099], [1.868, 1.864, 12.806], [1.878, 5.642, 12.689], [5.684, 1.864, 12.806], [5.672, 5.642, 12.689], [0.001, 1.87, 13.293], [-0.0, 5.643, 13.108], [3.777, 1.867, 13.24], [3.775, 5.644, 13.037], [0.006, 7.42, 13.844], [0.006, 3.863, 13.839], [3.776, 7.475, 13.572], [3.776, 3.811, 13.57], [11.336, 11.874, 15.38], [11.336, 9.414, 15.661], [11.335, 14.506, 15.38], [8.808, 11.886, 15.346], [8.83, 9.414, 15.561], [8.808, 14.492, 15.347], [13.864, 11.886, 15.347], [13.843, 9.414, 15.562], [13.864, 14.492, 15.349], [12.617, 13.189, 17.025], [12.613, 10.729, 17.132], [12.612, 8.097, 17.133], [10.054, 13.189, 17.026], [10.059, 10.728, 17.132], [10.06, 8.098, 17.133], [7.56, 13.188, 17.057], [7.561, 10.69, 17.12], [7.561, 8.136, 17.12], [11.336, 11.929, 18.796], [11.336, 9.412, 18.796], [11.336, 14.446, 18.796], [8.819, 11.929, 18.796], [8.819, 9.412, 18.796], [8.819, 14.446, 18.796], [13.853, 11.929, 18.796], [13.853, 9.412, 18.796], [13.853, 14.446, 18.796], [12.594, 13.188, 20.529], [12.594, 10.671, 20.529], [12.594, 8.154, 20.529], [10.077, 13.188, 20.529], [10.077, 10.671, 20.529], [10.077, 8.154, 20.529], [7.56, 13.188, 20.529], [7.56, 10.671, 20.529], [7.56, 8.154, 20.529]]}, "run_times": ["search of a film's placings with PET-MAD (84 atoms): 69 s on 16 vCPUs (AMD EPYC).", "r²SCAN+rVV10 relaxation of a slab, 5 runs (36 to 84 atoms): 22 to 879 s each on 16 vCPUs (AMD EPYC, Intel Xeon).", "r²SCAN+rVV10 levels of a slab (84 atoms): 252 s on 16 vCPUs (AMD EPYC)."]}